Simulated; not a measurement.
{"formula": "RbLiBeF4", "space_group": "P6_3", "property": "Bader charges", "method": {"name": "r²SCAN, with Bader's analysis of the density", "program": "our DFT code", "known_error": "In our tests on over 100 crystals, our DFT code's and VASP's mean charges of an element differed by 0.01 e in the median, and by about 0.3 e at most, in perchlorates, where our DFT code's match a calculation with all the electrons."}, "notes": ["A Bader charge is not an oxidation state: in a salt it's usually smaller, and in an alloy it also counts how the atoms share the space.", "Our own script averages the atoms' charges, and gives any maximum of the density on a bond between two like atoms of a non-metal or metalloid to those atoms.", "The remaining notes are on the crystal's structure and ground state.", "The gap of a halide in r²SCAN is typically 25 to 35% too narrow, by our tests."], "values": {"mean_charges_e": {"Rb": 0.92, "Li": 0.91, "Be": 1.78, "F": -0.9}, "mean_basin_volumes_Å3": {"Rb": 25.5, "Li": 2.9, "Be": 1.3, "F": 16.5}}, "structure": {"cell": {"a": 5.143, "c": 8.765}, "sites": [["Rb", "2a", 0, 0, 0], ["Li", "2b", "1/3", "2/3", 0.1921], ["Be", "2b", "1/3", "2/3", 0.8037], ["F", "2b", "1/3", "2/3", 0.9816], ["F", "6c", 0.0366, 0.6436, 0.7482]], "relaxed_in": "r²SCAN", "starting_structure": "a calculated one, made by putting other elements into a structure from the Materials Project or the Crystallography Open Database and relaxing it with the learned potential PET-OMat"}, "ground_state": {"method": "r²SCAN", "program": "our DFT code", "energy_above_hull_meV_per_atom": 0, "magnetic_order": "none"}, "notes_on_the_results": {"notes": ["The basins leave out 5% of the cell, where the density is under 0.001 electrons per bohr³."]}, "run_times": {"this_property": ["Our DFT code, r²SCAN single point with Bader charges (14 atoms, 245 k-points): 19 s on 4 vCPUs (Intel Xeon)."]}}